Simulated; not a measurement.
{"formula": "Na2Lu(CO3)2F", "space_group": "C2/c", "property": "Bader charges", "method": {"name": "r²SCAN, with Bader's analysis of the density", "program": "our DFT code", "known_error": "In our tests on over 100 crystals, our DFT code's and VASP's mean charges of an element differed by 0.01 e in the median, and by about 0.3 e at most, in perchlorates, where our DFT code's match a calculation with all the electrons."}, "notes": ["A Bader charge is not an oxidation state: in a salt it's usually smaller, and in an alloy it also counts how the atoms share the space.", "Our own script averages the atoms' charges, and gives any maximum of the density on a bond between two like atoms of a non-metal or metalloid to those atoms.", "The remaining notes are on the crystal's structure and ground state.", "The gap in r²SCAN is typically 20 to 30% too narrow, by our tests."], "values": {"mean_charges_e": {"Na": 0.9, "Lu": 2.3, "C": 2.35, "O": -1.33, "F": -0.82}, "mean_basin_volumes_Å3": {"Na": 9.0, "Lu": 11.4, "C": 3.2, "O": 15.7, "F": 15.5}}, "structure": {"cell": {"a": 17.279, "b": 6.033, "c": 11.196, "beta": 92.83}, "sites": [["Na", "8f", 0.1111, 0.0928, 0.3793], ["Na", "8f", 0.2557, 0.0938, 0.1367], ["Lu", "8f", 0.06, 0.3418, 0.6276], ["C", "8f", 0.0604, 0.2055, 0.1151], ["C", "8f", 0.2077, 0.4176, 0.5819], ["O", "8f", 0.0048, 0.3204, 0.0627], ["O", "8f", 0.075, 0.0096, 0.0824], ["O", "8f", 0.0993, 0.3035, 0.2], ["O", "8f", 0.1529, 0.419, 0.497], ["O", "8f", 0.1932, 0.304, 0.6766], ["O", "8f", 0.2309, 0.0274, 0.9282], ["F", "8f", 0.0586, 0.2523, 0.8185]], "relaxed_in": "r²SCAN", "starting_structure": "a measured one from the Crystallography Open Database"}, "ground_state": {"method": "r²SCAN", "program": "our DFT code", "energy_above_hull_meV_per_atom": 16, "magnetic_order": "none"}, "run_times": {"this_property": ["Our DFT code, r²SCAN single point with Bader charges (48 atoms, 72 k-points): 41 s on 16 vCPUs (AMD EPYC)."]}}